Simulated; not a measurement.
{"formula": "K2Ag2SnSe4", "space_group": "P2/c", "property": "spin–orbit splittings at the band edges", "method": {"name": "r²SCAN with spin–orbit coupling", "program": "dft", "known_error": "In our tests on 11 semiconductors with no atom heavier than tellurium, r²SCAN's split-off energies were typically 5% under the measured ones (in Carrier and Wei, arXiv:cond-mat/0403409), while its gaps are usually too narrow, and its spin splittings have had only one test against measurement (Sakano et al., arXiv:1205.3005)."}, "notes": ["The bands, and so the gap, were made self-consistent with spin–orbit coupling, with no atom moved.", "The crystal has an inversion, which with time reversal keeps every level twofold, so no band's spins are split.", "The remaining notes are on the crystal's structure and ground state.", "r²SCAN+rVV10 puts Cu's and Ag's filled d levels too high, so such a compound's gap is typically 0.6 to 1.1 eV too narrow, and can close."], "structure": {"cell": {"a": 7.582, "b": 5.812, "c": 12.249, "beta": 113.65}, "sites": [["K", "2a", 0, 0, 0], ["K", "2e", 0, 0.4759, 0.25], ["Ag", "4g", 0.5019, 0.2495, 0.0298], ["Sn", "2f", 0.5, 0.7489, 0.25], ["Se", "4g", 0.2629, 0.0294, 0.8092], ["Se", "4g", 0.2638, 0.4762, 0.5739]], "relaxed_in": "r²SCAN+rVV10", "starting_structure": "a measured one from the Crystallography Open Database"}, "values": {"r²SCAN_gap_without_the_coupling_eV": 1.28, "r²SCAN_gap_with_the_coupling_eV": 1.27, "valence_top_at": "Γ", "conduction_bottom_at": "Γ", "valence_spin_splitting_meV": 0, "valence_spin_splitting_coefficient_α_eV_Å": 0, "conduction_spin_splitting_meV": 0, "conduction_spin_splitting_coefficient_α_eV_Å": 0}, "measured": ["Measured on K2Ag2SnSe4 (monoclinic): band gap 1.8 eV (single crystal)."], "ground_state": {"method": "r²SCAN+rVV10", "program": "dft", "energy_above_hull_meV_per_atom": 0, "magnetic_order": "none"}, "notes_on_the_results": {"notes": ["Without the coupling, neither edge is a threefold level that lies clear of the other bands, so no split-off energy is given."]}, "run_times": {"this_property": ["r²SCAN single point, 2 runs (18 atoms): 23 s (18 k-points) and 46 s (80 k-points) on 4 vCPUs.", "r²SCAN single point with band energies, 3 runs (18 atoms, 18 k-points): from 15 s (bands at 15 k-points) to 32 s (bands at 73 k-points) on 4 vCPUs, summing to 69 s.", "r²SCAN+SOC single point with band energies (18 atoms, 18 k-points, with a search for the band edges over many further k-points): 30 s on 16 vCPUs (AMD EPYC).", "Together these used 17 vCPU-minutes."]}}